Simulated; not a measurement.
{"series": "on hydroxylated monoclinic HfO₂(-111), with 2.3 terminal OH and 2.3 bridging OH per nm²: SiL₄ binds at O–H and loses L as HL", "what_changes": "the ligand L", "about": "These values are gathered from the members' own records, and the series may have further members that aren't given here. A pair of members is compared in the methods that have both. The methods disagree on it if two put it in opposite orders, each by more than any stated margin, and it's otherwise too close to tell if one is within that margin. Signs are counted likewise. A percentage is null where the mean size is within the margin. Agreement between methods doesn't show that they're right.", "quantities": [{"quantity": "the largest rise on the whole way from the reactants to the products, any desorption included, in eV", "methods_and_checks": ["Plane-wave PAW DFT on slabs in the DFT code, with no zero-point terms. A learned potential proposed the structures, r²SCAN+rVV10 converged them, and any other method is a single point on those. This sort of step missed our check against measurements. Against 4 measured apparent activation energies, of silanes with silica's OH and of water with Al–CH₃, with zero-point terms added, r²SCAN+rVV10 was off by 0.27 eV on average (31% of their mean size), and too low in 2. On the same structures the error was 0.26 eV (30%) in HSE06-D3(BJ), 0.28 eV (33%) in rev-vdW-DF2, 0.48 eV (56%) in RPBE. Of 5 differences over 0.3 eV between those cases, r²SCAN+rVV10 had the right sign in 3, and was off by 0.45 eV (55%) on average. One reference was measured in supercritical CO₂, and one is our slope through two measured rates. No barrier of a metal precursor, or on a nitride, was checked. As a rough test of energies, one molecule's ligand exchanges in r²SCAN+rVV10 released this share of a whole cycle's measured heat, which includes the film's condensation: 72% for Al₂O₃. RPBE has no dispersion term, so can put a state that dispersion binds, as it does a large adsorbed molecule, far too high. The methods' agreement is therefore also counted without it."], "members": [{"member": "Cl", "note": "No saddle was found. Its own record lists a doubt. Its path starts with one bond already parted, for which no saddle was located.", "r²SCAN+rVV10": 1.51, "HSE06-D3(BJ)": 1.52, "rev-vdW-DF2": 1.28, "RPBE": 0.81, "ωB97M-V": 1.48}, {"member": "OEt", "note": "Its own record lists a doubt. Its largest rise ends at a product far above its lowest.", "r²SCAN+rVV10": 0.94, "HSE06-D3(BJ)": 0.9, "rev-vdW-DF2": 0.77, "RPBE": 1.23, "ωB97M-V": 0.97}], "agreement": {"margin": 0.03, "all methods but RPBE": {"on_each_member's_sign": {"agree": 2, "disagree": 0}, "on_each_pair's_order": {"agree": 1, "disagree": 0}}, "all methods": {"on_each_member's_sign": {"agree": 2, "disagree": 0}, "on_each_pair's_order": {"agree": 0, "disagree": 1}}, "HSE06-D3(BJ) against r²SCAN+rVV10": {"on_each_member's_sign": {"agree": 2, "disagree": 0}, "on_each_pair's_order": {"agree": 1, "disagree": 0}, "mean_difference": -0.015, "mean_absolute_difference_as_percent_of_the_mean_size": 2.0, "mean_absolute_difference_in_changes_between_members_as_percent_of_their_mean_size": 8.8}, "rev-vdW-DF2 against r²SCAN+rVV10": {"on_each_member's_sign": {"agree": 2, "disagree": 0}, "on_each_pair's_order": {"agree": 1, "disagree": 0}, "mean_difference": -0.2, "mean_absolute_difference_as_percent_of_the_mean_size": 16.3, "mean_absolute_difference_in_changes_between_members_as_percent_of_their_mean_size": 10.5}, "ωB97M-V against r²SCAN+rVV10": {"on_each_member's_sign": {"agree": 2, "disagree": 0}, "on_each_pair's_order": {"agree": 1, "disagree": 0}, "mean_difference": 0.0, "mean_absolute_difference_as_percent_of_the_mean_size": 2.4, "mean_absolute_difference_in_changes_between_members_as_percent_of_their_mean_size": 10.5}, "RPBE against r²SCAN+rVV10": {"on_each_member's_sign": {"agree": 2, "disagree": 0}, "on_each_pair's_order": {"agree": 0, "disagree": 1}, "mean_difference": -0.205, "mean_absolute_difference_as_percent_of_the_mean_size": 40.4, "mean_absolute_difference_in_changes_between_members_as_percent_of_their_mean_size": 173.7}}}, {"quantity": "the reaction energy, in eV", "methods_and_checks": ["Plane-wave PAW DFT on slabs in the DFT code, with no zero-point terms. A learned potential proposed the structures, r²SCAN+rVV10 converged them, and any other method is a single point on those. This sort of step missed our check against measurements. Against 4 measured apparent activation energies, of silanes with silica's OH and of water with Al–CH₃, with zero-point terms added, r²SCAN+rVV10 was off by 0.27 eV on average (31% of their mean size), and too low in 2. On the same structures the error was 0.26 eV (30%) in HSE06-D3(BJ), 0.28 eV (33%) in rev-vdW-DF2, 0.48 eV (56%) in RPBE. Of 5 differences over 0.3 eV between those cases, r²SCAN+rVV10 had the right sign in 3, and was off by 0.45 eV (55%) on average. One reference was measured in supercritical CO₂, and one is our slope through two measured rates. No barrier of a metal precursor, or on a nitride, was checked. As a rough test of energies, one molecule's ligand exchanges in r²SCAN+rVV10 released this share of a whole cycle's measured heat, which includes the film's condensation: 72% for Al₂O₃. RPBE has no dispersion term, so can put a state that dispersion binds, as it does a large adsorbed molecule, far too high. The methods' agreement is therefore also counted without it."], "members": [{"member": "Cl", "note": "Its own record lists a doubt.", "r²SCAN+rVV10": -1.31, "HSE06-D3(BJ)": -1.54, "rev-vdW-DF2": -1.05, "RPBE": 0.02, "ωB97M-V": -1.38}, {"member": "OEt", "note": "Its own record lists a doubt. Its largest rise ends at a product far above its lowest.", "r²SCAN+rVV10": -2.29, "HSE06-D3(BJ)": -2.49, "rev-vdW-DF2": -1.91, "RPBE": -0.34, "ωB97M-V": -2.42}], "agreement": {"margin": 0.03, "all methods but RPBE": {"on_each_member's_sign": {"agree": 2, "disagree": 0}, "on_each_pair's_order": {"agree": 1, "disagree": 0}}, "all methods": {"on_each_member's_sign": {"agree": 1, "disagree": 0, "too_close_to_tell": 1}, "on_each_pair's_order": {"agree": 1, "disagree": 0}}, "HSE06-D3(BJ) against r²SCAN+rVV10": {"on_each_member's_sign": {"agree": 2, "disagree": 0}, "on_each_pair's_order": {"agree": 1, "disagree": 0}, "mean_difference": -0.215, "mean_absolute_difference_as_percent_of_the_mean_size": 11.9, "mean_absolute_difference_in_changes_between_members_as_percent_of_their_mean_size": 3.1}, "rev-vdW-DF2 against r²SCAN+rVV10": {"on_each_member's_sign": {"agree": 2, "disagree": 0}, "on_each_pair's_order": {"agree": 1, "disagree": 0}, "mean_difference": 0.32, "mean_absolute_difference_as_percent_of_the_mean_size": 17.8, "mean_absolute_difference_in_changes_between_members_as_percent_of_their_mean_size": 12.2}, "ωB97M-V against r²SCAN+rVV10": {"on_each_member's_sign": {"agree": 2, "disagree": 0}, "on_each_pair's_order": {"agree": 1, "disagree": 0}, "mean_difference": -0.1, "mean_absolute_difference_as_percent_of_the_mean_size": 5.6, "mean_absolute_difference_in_changes_between_members_as_percent_of_their_mean_size": 6.1}, "RPBE against r²SCAN+rVV10": {"on_each_member's_sign": {"agree": 1, "disagree": 0, "too_close_to_tell": 1}, "on_each_pair's_order": {"agree": 1, "disagree": 0}, "mean_difference": 1.64, "mean_absolute_difference_as_percent_of_the_mean_size": 91.1, "mean_absolute_difference_in_changes_between_members_as_percent_of_their_mean_size": 63.3}}}]}